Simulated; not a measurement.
{"formula": "C8H20AgBiI5N", "space_group": "P-1", "property": "electric field gradients and quadrupole couplings", "method": {"name": "r²SCAN+rVV10", "program": "dft", "known_error": "In our tests on 74 crystals, 83 quadrupole couplings of various elements lay typically 10% from the measured ones, and within 25% four times in five, though small ones can be far off."}, "notes": ["The gradients are for atoms at rest. Vzz is the tensor's principal value of largest size. A coupling is the size of eQVzz/h, for the isotope's tabulated quadrupole moment Q (Stone, IAEA, INDC(NDS)-0833, 2021, and for Bi arXiv:2503.19488). A site's number counts its element's sites in the structure's order. The gradients are calculated with harder PAW data than usual, which can change the gradients at elements other than Bi by about a tenth.", "Spin–orbit coupling is left out, which can move the gradients at and beside Bi and I. In our tests it moved some heavy elements' by next to nothing, and Bi's in Bi₂Se₃ by over half.", "Our tests had no ²H, and no ¹⁴N in a molecule. Where water or a CH₃, NH₃ or NH₄ group turns, a measured coupling is an average, and can be far smaller.", "The remaining notes are on the crystal's structure and ground state.", "r²SCAN+rVV10 puts Cu's and Ag's filled d levels too high, so such a compound's gap is typically 0.6 to 1.1 eV too narrow, and can close.", "With spin–orbit coupling a gap in r²SCAN+rVV10 is usually too narrow, so it needn't be nearer the real one than the gap without."], "caution": "Some of these results are doubtful; see the notes after them.", "values": {"sites": {"Ag": {"Vzz_1e21_V_per_m2": -1.86, "asymmetry": 1.0}, "Bi": {"Vzz_1e21_V_per_m2": -16.6, "asymmetry": 0.09, "Vzz_axis": "towards a neighbouring I", "isotope": "209Bi", "quadrupole_coupling_size_MHz": 169, "highest_NQR_line_MHz": 28.2}, "C1": {"Vzz_1e21_V_per_m2": 1.13, "asymmetry": 0.03}, "C2": {"Vzz_1e21_V_per_m2": 4.21, "asymmetry": 0.15}, "C3": {"Vzz_1e21_V_per_m2": 4.25, "asymmetry": 0.19}, "C4": {"Vzz_1e21_V_per_m2": 1.07, "asymmetry": 0.16}, "C5": {"Vzz_1e21_V_per_m2": 1.05, "asymmetry": 0.16}, "C6": {"Vzz_1e21_V_per_m2": 4.15, "asymmetry": 0.16}, "C7": {"Vzz_1e21_V_per_m2": 4.26, "asymmetry": 0.13}, "C8": {"Vzz_1e21_V_per_m2": 1.07, "asymmetry": 0.28}, "N": {"Vzz_1e21_V_per_m2": 0.126, "asymmetry": 0.89, "isotope": "14N", "quadrupole_coupling_size_MHz": 0.063, "highest_NQR_line_MHz": 0.061}, "H1": {"Vzz_1e21_V_per_m2": 2.6, "asymmetry": 0.08, "isotope": "2H", "quadrupole_coupling_size_MHz": 0.18, "highest_NQR_line_MHz": 0.138}, "H2": {"Vzz_1e21_V_per_m2": 2.72, "asymmetry": 0.03, "isotope": "2H", "quadrupole_coupling_size_MHz": 0.188, "highest_NQR_line_MHz": 0.142}, "H3": {"Vzz_1e21_V_per_m2": 2.73, "asymmetry": 0.03, "isotope": "2H", "quadrupole_coupling_size_MHz": 0.189, "highest_NQR_line_MHz": 0.143}, "H4": {"Vzz_1e21_V_per_m2": 2.57, "asymmetry": 0.08, "isotope": "2H", "quadrupole_coupling_size_MHz": 0.177, "highest_NQR_line_MHz": 0.137}, "H5": {"Vzz_1e21_V_per_m2": 2.78, "asymmetry": 0.04, "isotope": "2H", "quadrupole_coupling_size_MHz": 0.192, "highest_NQR_line_MHz": 0.146}, "H6": {"Vzz_1e21_V_per_m2": 2.7, "asymmetry": 0.03, "isotope": "2H", "quadrupole_coupling_size_MHz": 0.186, "highest_NQR_line_MHz": 0.141}, "H7": {"Vzz_1e21_V_per_m2": 2.6, "asymmetry": 0.08, "isotope": "2H", "quadrupole_coupling_size_MHz": 0.18, "highest_NQR_line_MHz": 0.139}, "H8": {"Vzz_1e21_V_per_m2": 2.7, "asymmetry": 0.04, "isotope": "2H", "quadrupole_coupling_size_MHz": 0.186, "highest_NQR_line_MHz": 0.142}, "H9": {"Vzz_1e21_V_per_m2": 2.55, "asymmetry": 0.08, "isotope": "2H", "quadrupole_coupling_size_MHz": 0.177, "highest_NQR_line_MHz": 0.136}, "H10": {"Vzz_1e21_V_per_m2": 2.74, "asymmetry": 0.04, "isotope": "2H", "quadrupole_coupling_size_MHz": 0.19, "highest_NQR_line_MHz": 0.144}, "H11": {"Vzz_1e21_V_per_m2": 2.72, "asymmetry": 0.04, "isotope": "2H", "quadrupole_coupling_size_MHz": 0.188, "highest_NQR_line_MHz": 0.143}, "H12": {"Vzz_1e21_V_per_m2": 2.7, "asymmetry": 0.04, "isotope": "2H", "quadrupole_coupling_size_MHz": 0.187, "highest_NQR_line_MHz": 0.142}, "H13": {"Vzz_1e21_V_per_m2": 2.57, "asymmetry": 0.08, "isotope": "2H", "quadrupole_coupling_size_MHz": 0.178, "highest_NQR_line_MHz": 0.137}, "H14": {"Vzz_1e21_V_per_m2": 2.58, "asymmetry": 0.08, "isotope": "2H", "quadrupole_coupling_size_MHz": 0.178, "highest_NQR_line_MHz": 0.137}, "H15": {"Vzz_1e21_V_per_m2": 2.72, "asymmetry": 0.03, "isotope": "2H", "quadrupole_coupling_size_MHz": 0.188, "highest_NQR_line_MHz": 0.143}, "H16": {"Vzz_1e21_V_per_m2": 2.53, "asymmetry": 0.08, "isotope": "2H", "quadrupole_coupling_size_MHz": 0.175, "highest_NQR_line_MHz": 0.135}, "H17": {"Vzz_1e21_V_per_m2": 2.67, "asymmetry": 0.04, "isotope": "2H", "quadrupole_coupling_size_MHz": 0.185, "highest_NQR_line_MHz": 0.14}, "H18": {"Vzz_1e21_V_per_m2": 2.6, "asymmetry": 0.08, "isotope": "2H", "quadrupole_coupling_size_MHz": 0.18, "highest_NQR_line_MHz": 0.138}, "H19": {"Vzz_1e21_V_per_m2": 2.77, "asymmetry": 0.03, "isotope": "2H", "quadrupole_coupling_size_MHz": 0.191, "highest_NQR_line_MHz": 0.145}, "H20": {"Vzz_1e21_V_per_m2": 2.67, "asymmetry": 0.03, "isotope": "2H", "quadrupole_coupling_size_MHz": 0.185, "highest_NQR_line_MHz": 0.14}, "I1": {"Vzz_1e21_V_per_m2": -25.1, "asymmetry": 0.67, "isotope": "127I", "quadrupole_coupling_size_MHz": 417, "highest_NQR_line_MHz": 116}, "I2": {"Vzz_1e21_V_per_m2": 58.8, "asymmetry": 0.01, "isotope": "127I", "quadrupole_coupling_size_MHz": 977, "highest_NQR_line_MHz": 293}, "I3": {"Vzz_1e21_V_per_m2": 48.2, "asymmetry": 0.02, "isotope": "127I", "quadrupole_coupling_size_MHz": 801, "highest_NQR_line_MHz": 240}, "I4": {"Vzz_1e21_V_per_m2": 34.9, "asymmetry": 0.93, "isotope": "127I", "quadrupole_coupling_size_MHz": 580, "highest_NQR_line_MHz": 155}, "I5": {"Vzz_1e21_V_per_m2": 8.22, "asymmetry": 0.94, "isotope": "127I", "quadrupole_coupling_size_MHz": 137, "highest_NQR_line_MHz": 36.5}}}, "structure": {"cell": {"a": 8.757, "b": 10.457, "c": 11.288, "alpha": 91.37, "beta": 100.07, "gamma": 97.7}, "sites": [["Ag", "2i", 0.1626, 0.0615, 0.0572], ["Bi", "2i", 0.37, 0.8732, 0.8192], ["C", "2i", 0.0282, 0.737, 0.309], ["C", "2i", 0.0998, 0.6275, 0.3718], ["C", "2i", 0.1422, 0.521, 0.1854], ["C", "2i", 0.1566, 0.3477, 0.3923], ["C", "2i", 0.2459, 0.4592, 0.1138], ["C", "2i", 0.2782, 0.4635, 0.3867], ["C", "2i", 0.3577, 0.6728, 0.3028], ["C", "2i", 0.4375, 0.7441, 0.4198], ["N", "2i", 0.2195, 0.5713, 0.3116], ["H", "2i", 0.0083, 0.5472, 0.3763], ["H", "2i", 0.047, 0.2274, 0.6339], ["H", "2i", 0.0457, 0.2935, 0.7778], ["H", "2i", 0.0388, 0.4541, 0.1951], ["H", "2i", 0.056, 0.3717, 0.4284], ["H", "2i", 0.1141, 0.2959, 0.3053], ["H", "2i", 0.1031, 0.6046, 0.1401], ["H", "2i", 0.1147, 0.8187, 0.2972], ["H", "2i", 0.1594, 0.6579, 0.4633], ["H", "2i", 0.1762, 0.4291, 0.0252], ["H", "2i", 0.2117, 0.28, 0.4522], ["H", "2i", 0.2864, 0.373, 0.1537], ["H", "2i", 0.3138, 0.7397, 0.2366], ["H", "2i", 0.3237, 0.5075, 0.4767], ["H", "2i", 0.3469, 0.5257, 0.0987], ["H", "2i", 0.3758, 0.4356, 0.3485], ["H", "2i", 0.3627, 0.8033, 0.4577], ["H", "2i", 0.4398, 0.6216, 0.2649], ["H", "2i", 0.4827, 0.6803, 0.4883], ["H", "2i", 0.4629, 0.1901, 0.5994], ["I", "2i", 0.0943, 0.7989, 0.9662], ["I", "2i", 0.1616, 0.9453, 0.6103], ["I", "2i", 0.3186, 0.5907, 0.7462], ["I", "2i", 0.3419, 0.0684, 0.2922], ["I", "2i", 0.3941, 0.1716, 0.9208]], "relaxed_in": "r²SCAN+rVV10", "starting_structure": "a measured one from the Crystallography Open Database"}, "ground_state": {"method": "r²SCAN+rVV10", "program": "dft", "energy_above_hull_meV_per_atom": 53, "magnetic_order": "none"}, "notes_on_the_results": {"notes": ["By Löwdin's projections, Bi's p orbital along the axis of Vzz holds 0.80 electrons, and the two across it 0.76 each on average. These counts move charge from anions to cations, so they compare only between sites with like neighbours, and to about 0.03 electron. In our tests an imbalance of under 0.2 electron followed the gradient poorly.", "Where the asymmetry is near 1, Vzz's sign and axis say little.", "The remaining notes are on the crystal's structure and ground state.", "The ground state's band edges weren't searched for again with spin–orbit coupling, so its gap with that may be too wide."]}, "run_times": {"this_property": ["r²SCAN+rVV10 single point with electric field gradients (72 atoms, 48 k-points, 800 eV cutoff): 2.6 min on 16 vCPUs (Intel Xeon).", "r²SCAN+rVV10 single point (72 atoms, 48 k-points): 80 s on 16 vCPUs (AMD EPYC).", "Together these used 63 vCPU-minutes."]}}